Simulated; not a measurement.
{"formula": "KLiCu2Cl4", "space_group": "I222", "property": "orbital make-up of the electronic states", "method": {"name": "r²SCAN+rVV10, with Löwdin's projections of the states", "program": "our DFT code", "known_error": "In our tests on 61 crystals, our DFT code and VASP agreed within 0.05 eV on a centre and 1 point on a share nine times in ten, but another choice of orbitals often changes a share by 10 to 60% of itself, and typically moves a centre by 0.1 eV, or by 0.3 for an early metal's d and 0.7 for a metal's p."}, "notes": ["Our DFT code projects the states on free atoms' orbitals, made orthogonal by Löwdin's method, and our own script averages over energy, so counts and shares are approximate.", "A shell's centre is the mean energy of the middle 80% of its filled states, over all its element's atoms, and its marks are the means around their 10% and 90% points. Its count includes its share of the bonds, so a formally empty shell has one too.", "Energies are from the valence-band top, and states are counted down to −12 eV, or −17 for K 3p and Cl 3p. A shell may have gaps between its marks, so its centre is a mean and needn't be a level. Weight in a distant band can pull a mark far out, and the centre too.", "The shares of the highest filled and the lowest empty state are means over any states that are degenerate with them. Those within 0.3 eV can differ, since a flatter band nearby can outweigh that state.", "The remaining notes are on the crystal's structure and ground state.", "r²SCAN binds monovalent Cu in halides too weakly against divalent Cu and the metal, by 0.3 to 0.5 eV for each Cu atom in our tests against measurement. So it makes the real CuCl, CuBr and CuI unstable, and halides with less Cu too stable.", "r²SCAN+rVV10 puts Cu's and Ag's filled d levels too high, so such a compound's gap is typically 1 to 2 eV too narrow, and can close."], "caution": "Some of these results are doubtful; see the notes after them.", "structure": {"cell": {"a": 6.387, "b": 7.233, "c": 7.816}, "sites": [["K", "2a", 0, 0, 0], ["Li", "2c", 0, 0, 0.5], ["Cu", "4j", 0, 0.5, 0.1632], ["Cl", "8k", 0.2298, 0.1762, 0.3261]], "relaxed_in": "r²SCAN+rVV10", "starting_structure": "a calculated one from the Alexandria database"}, "values": {"filled_shells": {"K 3p": {"electrons_per_atom": 6.0, "centre_eV": -13.67, "lower_mark_eV": -13.7, "upper_mark_eV": -13.6}, "Cu 3d": {"electrons_per_atom": 9.8, "centre_eV": -1.48, "lower_mark_eV": -3.4, "upper_mark_eV": -0.9}, "Cl 3p": {"electrons_per_atom": 5.7, "centre_eV": -4.23, "lower_mark_eV": -5.5, "upper_mark_eV": -2.6}}, "shares_within_0.3_eV_of_the_valence_band_top_percent": {"Cu 3d": 68, "Cl 3p": 23, "the rest": 9}, "shares_within_0.3_eV_of_the_conduction_band_bottom_percent": {"Cl 3p": 15, "Cu 3d": 13, "the rest": 71}, "shares_of_the_highest_filled_state_percent": {"Cu 3d": 66, "Cl 3p": 26, "the rest": 8}, "shares_of_the_lowest_empty_state_percent": {"Cu 3d": 14, "Cl 3p": 12, "the rest": 74}}, "ground_state": {"method": "r²SCAN+rVV10", "program": "our DFT code", "energy_above_hull_meV_per_atom": 32, "magnetic_order": "none"}, "notes_on_the_results": {"notes": ["The highest energy at which K 3p holds most of the states is −13.56 eV, and the next band begins 7.15 eV above that.", "The rest of the states lies in shells that aren't named, such as most elements' outer s, or in no orbital, as between the atoms. At the conduction-band bottom it is so large that the named shells are a poor description. Most metals' empty p shells aren't projected on, so their neighbours' counts and shares take in part of that weight."]}, "run_times": {"this_property": ["Our DFT code, r²SCAN+rVV10 single point with density of states (8 atoms, 6×6×6 k-mesh, 12×12×12 k-mesh for the density of states): 16 s on 16 vCPUs (AMD EPYC)."]}}